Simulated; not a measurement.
{"formula": "Na2GaAlSe4", "space_group": "I-4", "property": "Bader charges", "method": {"name": "r²SCAN+rVV10, with Bader's analysis of the density", "program": "our DFT code", "known_error": "In our tests on over 100 crystals, our DFT code's and VASP's mean charges of an element differed by 0.01 e in the median, and by about 0.3 e at most, in perchlorates, where our DFT code's match a calculation with all the electrons."}, "notes": ["A Bader charge is not an oxidation state: in a salt it's usually smaller, and in an alloy it also counts how the atoms share the space.", "Our own script averages the atoms' charges, and gives any maximum of the density on a bond between two like atoms of a non-metal or metalloid to those atoms.", "The remaining notes are on the crystal's structure and ground state.", "The gap in r²SCAN+rVV10 is typically 20 to 30% too narrow, by our tests."], "structure": {"cell": {"a": 6.64, "c": 9.307}, "sites": [["Na", "2a", 0, 0, 0], ["Na", "2c", 0, 0.5, 0.25], ["Ga", "2b", 0, 0, 0.5], ["Al", "2d", 0, 0.5, 0.75], ["Se", "8g", 0.1917, 0.2498, 0.6274]], "relaxed_in": "r²SCAN+rVV10", "starting_structure": "a calculated one from the Open Quantum Materials Database"}, "values": {"mean_charges_e": {"Na": 0.86, "Ga": 1.12, "Al": 2.24, "Se": -1.27}, "mean_basin_volumes_Å3": {"Na": 10.5, "Ga": 14.3, "Al": 6.2, "Se": 40.9}}, "ground_state": {"method": "r²SCAN+rVV10", "program": "our DFT code", "energy_above_hull_meV_per_atom": 6, "magnetic_order": "none"}, "run_times": {"this_property": ["Our DFT code, r²SCAN+rVV10 single point with Bader charges (8 atoms, 192 k-points): 41 s on 4 vCPUs (Intel Xeon)."]}}